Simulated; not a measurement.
{"formula": "BaGa4O7", "space_group": "P6_3/m", "property": "electric field gradients and quadrupole couplings", "method": {"name": "r²SCAN", "program": "dft", "known_error": "In our tests on 74 crystals, 83 quadrupole couplings of various elements lay typically 10% from the measured ones, and within 25% four times in five, though small ones can be far off."}, "notes": ["The gradients are for atoms at rest. Vzz is the tensor's principal value of largest size. A coupling is the size of eQVzz/h, for the isotope's tabulated quadrupole moment Q (Stone, IAEA, INDC(NDS)-0833, 2021). A site's number counts its element's sites in the structure's order.", "The remaining notes are on the crystal's structure and ground state.", "The gap in r²SCAN is typically 20 to 30% too narrow, by our tests."], "caution": "Some of these results are doubtful; see the notes after them.", "structure": {"cell": {"a": 5.08, "c": 13.708}, "sites": [["Ba", "2c", "1/3", "2/3", 0.25], ["Ga", "4e", 0, 0, 0.115], ["Ga", "4f", "1/3", "2/3", 0.5067], ["O", "2a", 0, 0, 0.25], ["O", "12i", 0.0076, 0.3557, 0.081]], "relaxed_in": "r²SCAN", "starting_structure": "a guess, made by putting other elements into another crystal's structure, and relaxing or resizing it with learned potentials"}, "values": {"sites": {"Ba": {"Vzz_1e21_V_per_m2": -14.6, "asymmetry": 0.0, "isotope": "137Ba", "quadrupole_coupling_size_MHz": 83.4, "highest_NQR_line_MHz": 41.7}, "Ga1": {"Vzz_1e21_V_per_m2": 3.06, "asymmetry": 0.0, "Vzz_axis": "along c (towards a neighbouring O)", "isotope": "69Ga", "quadrupole_coupling_size_MHz": 12.7, "highest_NQR_line_MHz": 6.34}, "Ga2": {"Vzz_1e21_V_per_m2": 0.96, "asymmetry": 0.0, "Vzz_axis": "along c", "isotope": "69Ga", "quadrupole_coupling_size_MHz": 3.97, "highest_NQR_line_MHz": 1.99}, "O1": {"Vzz_1e21_V_per_m2": 9.03, "asymmetry": 0.0, "isotope": "17O", "quadrupole_coupling_size_MHz": 5.59, "highest_NQR_line_MHz": 1.68}, "O2": {"Vzz_1e21_V_per_m2": 5.99, "asymmetry": 0.93, "isotope": "17O", "quadrupole_coupling_size_MHz": 3.71, "highest_NQR_line_MHz": 0.993}}}, "ground_state": {"method": "r²SCAN", "program": "dft", "energy_above_hull_meV_per_atom": 0, "magnetic_order": "none"}, "notes_on_the_results": {"notes": ["By Löwdin's projections, Ga1's p orbital along the axis of Vzz holds 0.43 electrons, and the two across it 0.43 each on average; Ga2's p orbital along the axis of Vzz holds 0.43 electrons, and the two across it 0.42 each on average. These counts move charge from anions to cations, so they compare only between sites with like neighbours, and to about 0.03 electron. So small an imbalance says little about the gradient.", "Where the asymmetry is near 1, Vzz's sign and axis say little.", "The remaining notes are on the crystal's structure and ground state.", "Learned potentials relaxed some other structures of this formula and put them higher, and DFT didn't calculate them, so one may still be lower."]}, "run_times": {"this_property": ["r²SCAN single point with electric field gradients (24 atoms, 192 k-points): 11 s on 16 vCPUs (AMD EPYC).", "r²SCAN single point (24 atoms, 192 k-points): 8 s on 16 vCPUs (AMD EPYC).", "Together these used 5.1 vCPU-minutes."]}}